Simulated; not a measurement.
{"formula": "SrZrF6", "space_group": "Cmme", "property": "point defect", "of": {"defect": "interstitial Zr"}, "method": {"name": "r²SCAN supercell at one k-point, searched from several starting structures in PBEsol, relaxed in VASP, given its energies by single points in our DFT code, corrected for its size, and set against HSE06's band edges", "program": "VASP 6.6.1 for the supercells' structures, with our DFT code for their energies, our DFT code for the band edges and the permittivity, and pydefect 0.10.1 for the correction", "known_error": "This sort of defect wasn't checked systematically, but donors' levels deeper than 0.1 eV were 0.4 eV from measured ones on average, and anion vacancies' 0.6 eV; formation energies were 0.5 eV off for Schottky and Frenkel pairs, nearly all in halides, and a like calculation of neutral oxygen vacancies was 0.8 eV off. All those tests but the oxygen vacancies' had VASP's energies for the supercells, and not our DFT code's. The cells weren't relaxed again in our DFT code, which would usually change the energies only slightly. A capture's relaxation and emission peak are more sensitive to that."}, "notes": ["Charges from +4 to 0 were calculated, in a supercell of 96 atoms whose images lie 10.7 Å apart. There, at one mean-value k-point, away from Γ, VASP relaxed 14 defect structures with PBEsol, and then, with r²SCAN, the best at each charge that the defect held. A relaxation stops, often at its first step in the second functional, once it is predicted to gain under 4 meV more in the first or 8 meV in the second, and that gain is counted. One that runs out of steps may have up to 50 meV left. The size correction (after Kumagai and Oba) uses a static permittivity of 8.4 to 14.4 by axis.", "The remaining notes are on the crystal's structure and ground state.", "The gap of a halide in r²SCAN is typically 25 to 35% too narrow, by our tests."], "caution": "Some of these results are doubtful; see the notes after them.", "values": {"host_band_gap_eV": 8.72, "stable_charges": [4, 3, 2, 1, 0], "further_charges_may_be_stable": true, "transition_levels": [{"charges": "+4/+3", "above_valence_band_eV": 4.46, "below_conduction_band_eV": 4.26}, {"charges": "+3/+2", "above_valence_band_eV": 5.21, "below_conduction_band_eV": 3.51}, {"charges": "+2/+1", "above_valence_band_eV": 7.14, "below_conduction_band_eV": 1.58}, {"charges": "+1/0", "above_valence_band_eV": 7.24, "below_conduction_band_eV": 1.48}], "formation_energy_with_fermi_level_at_valence_band_top_eV": {"+4": -19.69, "+3": -15.23, "+2": -10.03, "+1": -2.89, "0": 4.35}, "formation_energy_with_fermi_level_in_mid_gap_eV": -2.25, "growth_for_these_energies": {"favours_the_defect": "most", "chemical_potentials_from_elements_at_0_K_eV": {"Zr": 0.0}, "in_equilibrium_with": ["elemental Zr"]}, "opposite_growth": {"chemical_potentials_from_elements_at_0_K_eV": {"Zr": -16.04}, "in_equilibrium_with": ["F₂ gas at 1000 K and 1 bar", "solid Sr₅Zr₃F₂₂ from the Materials Project"], "adds_to_formation_energy_eV": 16.04}, "unpaired_electrons": {"+4": 0, "+3": 1, "+2": 0, "+1": 1, "0": 2}, "capture_of_a_carrier": {"charge_before": 3, "captures": "hole", "zero_phonon_line_eV": 4.46, "relaxation_energy_eV": 1.7, "mean_phonon_energy_meV": 51, "huang_rhys_factor": 33.2, "classical_barrier_to_nonradiative_capture_eV": 1.12, "emission_peak_if_radiative_eV": 2.76, "emission_width_at_300_K_eV": 0.8}}, "structure": {"cell": {"a": 7.55, "b": 10.946, "c": 5.332}, "sites": [["Sr", "4g", 0, 0.25, 0.4531], ["Zr", "4a", 0.25, 0, 0], ["F", "8m", 0, 0.0764, 0.1543], ["F", "16o", 0.1888, 0.1281, 0.7385]], "relaxed_in": "r²SCAN", "starting_structure": "a calculated one from the Materials Project"}, "ground_state": {"method": "r²SCAN", "program": "our DFT code", "energy_above_hull_meV_per_atom": 0, "magnetic_order": "none"}, "notes_on_the_results": {"notes": ["Aligned by the mean electrostatic potential, HSE06's valence-band top lies 1.05 eV below r²SCAN's, and its conduction-band bottom 0.50 eV above r²SCAN's, whose gap is 7.17 eV with the supercell's settings. Unless it is said below, a deep level stays put while those edges move, so its depth changes by that edge's shift.", "The formation energies and levels are from single points in our DFT code with r²SCAN, at the same k-point, on the structures that VASP relaxed: the perfect cell's and the defect's at charges of +4, +3, +2, +1 and 0. The elements' energies are our DFT code's too, as the chemical potentials are. The structures, the spins, the orbitals that decide which states count and the relaxation that follows a capture are VASP's. So are r²SCAN's own gap and band edges above, and the energy by which the perfect crystal traps a carrier, which therefore compares only roughly with the energies here.", "At a charge of +4, it has 6 F at 1.99 to 2.05 Å, and one Sr atom has moved 1.6 Å away from it. At a charge of +3, with one unpaired electron and 88% of the atoms' spin on one Zr, it has 6 F at 2.05 to 2.18 Å, and one Sr atom has moved 1.6 Å away from it. At a charge of +2, it has 8 F at 2.13 to 2.28 Å. At a charge of +1, with one unpaired electron and 84% of the atoms' spin on two Zr, it has 7 F at 2.15 to 2.38 Å. At a charge of 0, with two unpaired electrons and 61% of the atoms' spin on one Zr, it has 5 F at 2.09 to 2.38 Å, and one Sr atom has moved 1.8 Å away from it.", "At a charge of +3 the defect can capture a hole from the valence-band top, which frees 4.46 eV. The atoms then move, by 4.5 amu^½ Å in mass-weighted distance, and give 1.70 eV to phonons, so the emission peaks at 2.76 eV. Of that relaxation, 0.53 eV is the correction for the cell's size, mostly for the ions' polarisation beyond it. The motion and its forces are only those within the cell. By the forces that set off that motion, the phonons' mean energy is 51 meV, and so the Huang–Rhys factor is 33. That makes the band 0.69 eV wide at half its height in the cold, and 0.80 eV at 300 K. The two states' parabolas cross 1.1 eV up, which is the classical barrier to capture without light. Any error in HSE06's gap passes into these energies. Stiff modes rule the phonons' mean energy, so the Huang–Rhys factor is a lower bound. This isn't the light of a transition within Zr's own d or f shells, which wasn't calculated. The hole is taken from its band's edge, though by this method it first traps itself in this crystal, by 1.87 eV, which would lower the zero-phonon line by as much. In our tests in GaN, this method's emission peaks were 0.15 to 0.9 eV too low.", "Where Zr has a partly filled d or f shell, its levels are less sure, since r²SCAN misplaces such a shell. No run was made at a negative charge, since the search stops where PBEsol shows no level of the defect's own for more electrons, so such a state isn't ruled out.", "F₂ is taken as no richer than at 1000 K and 1 bar, and all else is at 0 K. With the Fermi level less than 5.08 eV above the valence-band top its energy is below zero, so it would form until it had pushed the Fermi level back.", "The size correction reaches 3.8 eV, so the energy at a charge of +4 and +3 is less sure. The charge +1 is stable by only 0.05 eV, which is within this method's error, so it may not be stable at all. Each charge's spin was chosen at a k-point that splits degenerate levels, and in PBEsol unless another came close there, so a higher one may be the true one. Only its likeliest places were calculated, so a lower one may have been missed. Only the nearest neighbours are listed, so longer bonds may be left out. HSE06 often makes so wide a gap too narrow, by a few tenths of an eV or, in the widest, by over 2 eV, so levels may lie further from one edge or both than is given, and one just inside the true gap may be missed. The edges' error also passes into the formation energies of charged states, and of those with a shallow or localised carrier."]}, "run_times": {"this_property": ["Our DFT code, r²SCAN single point (16 atoms, 54 k-points): 13 s on 4 vCPUs (Intel Xeon).", "Our DFT code, HSE06 single point with band energies (16 atoms, 36 k-points, bands at 1 k-point): 53 s on 16 vCPUs (Intel Xeon).", "Our DFT code, r²SCAN single point with band energies (16 atoms, 90 k-points, bands at 4 k-points): 15 s on 4 vCPUs (Intel Xeon).", "Our DFT code, r²SCAN DFPT Γ-point phonons, permittivity and Born charges with their ground state (16 atoms, 54 k-points, further k-points of its own for the field's response): 24 s on 16 vCPUs (AMD EPYC).", "pydefect, finite-size charge corrections, 16 runs: 2 to 3 s each on 4 vCPUs, summing to 35 s.", "Our DFT code, r²SCAN single point, 6 runs (1 k-point): from 32 s (97 atoms, charged cell) to 1.8 min (97 atoms, spin-polarised, charged cell) on 4 vCPUs (Intel Xeon), summing to 6.9 min.", "Its runs, timed or not, include those on the perfect crystal, and any on an element, but not those behind its hull of competing phases."]}}